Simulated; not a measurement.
{"formula": "Ca2CoHfO6", "space_group": "P2_1/c", "property": "relaxed structure and formation energy", "method": {"name": "r²SCAN+U (U = 2.3 eV on Co)", "program": "dft", "known_error": "On oxides and halides with a U in our tests, it missed measured formation enthalpies by 0.03 eV per atom and volumes by 1% on average. Its competing phases and elements may have used any of our builds. Put on one zero, their energies agreed within 0.13 meV per atom in nine of ten, but about one magnetic run in fifty ended in another state."}, "notes": ["A learned potential took the relaxation's first steps, and DFT finished it. No distortion of lower symmetry was looked for, except any that an order of spins or orbitals brings, so the crystal may be unstable against one.", "The values with spin–orbit coupling rest on a further run, with no atom moved and the spins started along c. All the others leave it out.", "The hull is built from a list of measured and predicted phases of these elements, in the same method. Most of those were relaxed by a learned potential and then loosely by DFT, which in a few left the potential's cell as it was.", "The energies of the metals with a U, and of O₂, F₂ and Cl₂, each have a shift that is fitted to measured formation enthalpies.", "A label such as O1 counts that element's sites, in the structure's order.", "The formation energy is relative to fcc Ca, Co's fitted energy, hcp Hf and O₂'s fitted energy.", "Our list of phases has no other structure of this formula, so none was compared.", "Its gap is called direct or indirect in the zone of the magnetic cell, which is twice as large as the crystal's primitive cell and folds its bands.", "In our tests on oxides, the gap in r²SCAN with a U missed measured ones by 0.5 eV on average, and was about as often too wide as too narrow.", "r²SCAN+U can choose the wrong magnetic order, or give one to a crystal that really has none."], "caution": "Some of these results are doubtful; see the notes after them.", "values": {"formation_energy_eV_per_atom": -2.8, "energy_above_hull_meV_per_atom": 68, "band_gap_eV": 1.69, "gap_is_direct": false, "least_direct_gap_eV": 1.74, "density_g_per_cm3": 6.07, "volume_Å3_per_atom": 11.31, "magnetic_order": "antiferromagnetic", "kind_of_order_is_decided_in_this_method": true, "net_moment_μB_per_formula_unit": 0.0, "formation_energy_with_spin_orbit_eV_per_atom": -2.8, "band_gap_with_spin_orbit_eV": 1.67, "dimensions_of_bonding": 3, "is_polar": false, "nearest_neighbours_Å": {"Co–O": 1.88, "Hf–O": 2.05, "Ca–O": 2.35}, "neighbours": {"Ca": "8 O at 2.35 to 2.72 Å [2 more O at 3.10 to 3.12 Å]", "Co": "6 O (2 at 1.88 and 4 at 1.89 Å) [CoO₆ octahedron]", "Hf": "6 O (2 at 2.05 and 4 at 2.06 Å) [HfO₆ octahedron]", "O1": "1 Co at 1.89 Å, 1 Hf at 2.06 Å (Co–O–Hf 153°) and 3 Ca (1 at 2.37, 1 at 2.60 and 1 at 2.65 Å)", "O2": "1 Co at 1.88 Å, 1 Hf at 2.06 Å (Co–O–Hf 154°) and 3 Ca (1 at 2.37, 1 at 2.58 and 1 at 2.72 Å)", "O3": "1 Co at 1.89 Å, 1 Hf at 2.05 Å (Co–O–Hf 154°) and 2 Ca at 2.35 and 2.44 Å"}, "shortest_distances_of_other_pairs_Å": {"Ca–Co": 3.14, "Ca–Hf": 3.16, "Ca–Ca": 3.77, "Co–Hf": 3.83}, "lowest_mixture_of_other_formulas": [{"formula": "CaHfO3", "space_group": "Pnma", "share_of_atoms": 0.5, "formation_energy_eV_per_atom": -3.742, "structure_is_from": "the Materials Project"}, {"formula": "CaCo2O4", "space_group": "Pmmn", "share_of_atoms": 0.35, "formation_energy_eV_per_atom": -1.879, "structure_is_from": "the Materials Project"}, {"formula": "CaO2", "space_group": "C2/c", "share_of_atoms": 0.15, "formation_energy_eV_per_atom": -2.259, "structure_is_from": "OQMD"}], "energy_above_that_mixture_meV_per_atom": 68}, "structure": {"cell": {"a": 5.396, "b": 5.47, "c": 9.329, "beta": 124.77}, "sites": [["Ca", "4e", 0.2388, 0.0429, 0.7484], ["Co", "2a", 0, 0, 0], ["Hf", "2d", 0.5, 0, 0.5], ["O", "4e", 0.1539, 0.2195, 0.4585], ["O", "4e", 0.2375, 0.6994, 0.4587], ["O", "4e", 0.3182, 0.0202, 0.2385]], "relaxed_in": "r²SCAN+U (U = 2.3 eV on Co)", "before_relaxation": {"source": "a guess, made by putting other elements into a known structure and scaling its cell", "space_group": "P2_1/c", "cell": {"a": 5.442, "b": 5.504, "c": 9.443, "beta": 125.12}, "sites": [["Ca", "4e", 0.2424, 0.0389, 0.7493], ["Co", "2a", 0, 0, 0], ["Hf", "2d", 0.5, 0, 0.5], ["O", "4e", 0.1701, 0.2137, 0.4628], ["O", "4e", 0.248, 0.7091, 0.4616], ["O", "4e", 0.3193, 0.0171, 0.2475]]}}, "notes_on_the_results": {"notes": ["Through its 8 O, Ca shares faces with 1 Co and 1 Hf, edges with 4 Ca, 2 Co and 2 Hf, and corners with 6 Ca, 1 Co and 1 Hf. Through its 6 O, Co shares faces with 2 Ca, edges with 4 Ca, and corners with 2 Ca and 6 Hf. Through its 6 O, Hf shares faces with 2 Ca, edges with 4 Ca, and corners with 2 Ca and 6 Co.", "Occupations of the d shells' natural orbitals, out of 1 for each spin, with U = 2.3 eV on Co: Co, majority 1.00 × 3, 0.53 × 2 and minority 0.99 × 2, 0.41, 0.39, 0.19.", "The electrons with a U may settle in several states, and this is the lowest that a search found in this cell."]}, "run_times": {"relaxation_and_ground_state": ["The learned potential PET-OMat, first guess at the structure, which DFT may not use (20 atoms): 10 s on 4 vCPUs (AMD EPYC).", "r²SCAN+U single point, 15 runs: from 12 s (20 atoms, 36 k-points, light settings) to 48 s (40 atoms, 12 k-points, spin-polarised, light settings) on 4 vCPUs (AMD EPYC), summing to 6.6 min.", "r²SCAN+U single point, 19 runs (spin-polarised): from 15 s (20 atoms, 36 k-points, light settings) to 2.7 min (40 atoms, 96 k-points) on 16 vCPUs, summing to 12 min.", "r²SCAN+U search for the lowest filling of the orbitals, 2 runs (spin-polarised, light settings): 80 s (40 atoms, 6 k-points) and 10 min (20 atoms, 12 k-points) on 4 vCPUs (AMD EPYC).", "r²SCAN+U relaxation, 3 runs (spin-polarised): from 21 s (20 atoms, 36 k-points, 5 steps) to 63 s (40 atoms, 36 k-points, 6 steps) on 16 vCPUs (AMD EPYC), summing to 1.9 min.", "r²SCAN+U single point with band energies, 4 runs (40 atoms, spin-polarised): from 53 s (18 k-points, bands at 15 k-points) to 3.8 min (96 k-points, bands at 76 k-points) on 16 vCPUs (AMD EPYC), summing to 8.6 min.", "r²SCAN+U+SOC single point with band energies (40 atoms, 18 k-points, bands at 15 k-points): 9.1 min on 16 vCPUs (AMD EPYC).", "Together these used 9.7 vCPU-hours."]}}